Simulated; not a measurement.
{"material": "ZrOs₂ on GaN(0001)", "family": "contacts to nitride semiconductors", "design": {"semiconductor": "GaN", "face": "(0001)", "contact": "ZrOs2"}, "name": "ZrOs₂ on GaN(0001)", "semiconductor": "GaN", "semiconductor_face": "(0001)", "contact": "ZrOs2", "contact_structure": "relaxed from COD 1539255", "contact_space_group": "P6_3/mmc", "spin": "none, so any magnetic order is left out", "terminating_element": null, "segregated_element": null, "method": "Periodic cells of alternating semiconductor and contact, each with two interfaces and its own orientation of the contact, which takes the strain. The learned potential PET-MAD chose each cell's endings and arrangement. Our DFT code then relaxed all but the semiconductor's middle in r²SCAN (PAW, 480 eV). A barrier joins r²SCAN's Fermi level to the bulk's HSE06 band edges through the electrostatic potential in that middle, with spin–orbit coupling in the valence edge. It is the named face's, and the interface energy is the mean of that face's and the opposite one's. The interface energy is against the bulk semiconductor and the strained contact, whose strain energy is the learned potential's, at the chemical potentials given, which are in the middle of any range that is left free, and against the pure element for any added atoms. That with no reservoir has each cell at the potentials that favour it least, of those that the two crystals allow. A relaxation has settled once its forces are under 0.12 eV/Å and the next step promises under 0.03 eV, or once they are under 0.35 eV/Å and two steps have gained under 0.03 eV.", "check_against_measurements": {"summary": "This method failed its comparison with measurements on such contacts. Against published electron barriers of 13 contacts on GaN and AlN, it was 1.16 eV off (root mean square), though studies of n-type and p-type layers differ by more than that among themselves. Within one study, the difference between two contacts was 1.00 eV off, which is worse than the 0.42 eV of predicting none. AlGaN₂, BN, most compounds and interface energies are unchecked. That comparison came before the search was made to favour stoichiometric faces, and a rerun of most of its cases was still worse than predicting none. The calculated gaps of GaN and AlN are 3.15 and 5.61 eV, against a measured 3.43 (Liu et al., MRS Proceedings) and 6.02 (Physical Review B 82, 075208, 2010). So these values are this method's, and aren't known to be a real contact's.", "properties": {}}, "notes": ["on this polar face the barrier is rough, as the potential's slope in the semiconductor's middle is followed in a straight line to the face", "every interface is clean and at 0 K; the search lets the outer 3 to 4 Å of each crystal mix, which for a reactive metal can take up most or all of the contact, as that may be only 11 Å thick", "the search is short and can miss the lowest arrangement, and the barriers have no image lowering or band bending", "the k-mesh is shifted to leave out the zone's centre, so states at a band's very edge aren't sampled; a negative barrier means that the Fermi level lies in the band, and its size is rough", "VASP supplied the band edges' small steps from the k-mesh to the true extrema, and the spin–orbit shift", "in choosing the cells, any more or less N than a stoichiometric face has was priced at whichever end of the semiconductor's range of chemical potentials favours it least", "the search could add or remove outer atoms, so the element that meets the contact needn't be the one that usually ends this face"], "caution": "Some of these results are doubtful; see the notes after them.", "electron_barrier_eV": 0.67, "hole_barrier_eV": 2.48, "hse06_band_gap_eV": 3.15, "interface_energy_J_per_m2": 0.81, "interface_energy_with_no_reservoir_J_per_m2": 2.09, "values_are": "means over the cells", "cells_without_a_result": 0, "barrier_standard_error_eV": 0.27, "barrier_standard_error_is": "from the 0.27 eV by which such a contact's cells usually scatter", "chemical_potentials_against_the_elements_eV": {"Ga": -0.65, "N": -0.65, "Zr": -0.65, "Os": -0.32}, "cells": [{"contact_face": "(0001)", "contact_strains_percent": [6.2, 6.2], "area_angstrom2": 26.4, "formula": "Ga24N28Os17Zr11", "electron_barrier_eV": 0.67, "hole_barrier_eV": 2.48, "interface_energy_J_per_m2": 0.81, "rough_electron_barrier_at_the_opposite_face_eV": 1.11, "depth_of_the_deepest_atom_whose_bonding_differs_from_the_bulks_angstrom": 5.5, "k_mesh": [6, 6, 1], "largest_force_eV_per_angstrom": 0.05, "relaxation_settled": true, "thickest_mixed_layer_angstrom": 1.5, "contact_atoms": 28, "contact_atoms_over_3.6_angstrom_from_the_semiconductors": 15, "structure_from_the_learned_potential": {"lattice_angstrom": [[0.0, 5.523, 0.0], [-4.783, -2.761, 0.0], [0.14, -1.789, 42.387]], "species": ["Os", "Os", "Os", "Zr", "N", "Os", "Zr", "N", "N", "N", "Ga", "Ga", "Ga", "N", "N", "N", "Ga", "Ga", "Ga", "N", "N", "N", "Ga", "Ga", "Ga", "N", "N", "N", "Ga", "Ga", "Ga", "N", "N", "N", "Ga", "Ga", "Ga", "N", "N", "N", "Ga", "Ga", "Ga", "N", "N", "N", "Ga", "Ga", "Ga", "Ga", "N", "N", "Ga", "Ga", "N", "Zr", "N", "N", "N", "Zr", "Os", "Zr", "Os", "Os", "Os", "Zr", "Os", "Zr", "Os", "Os", "Os", "Zr", "Os", "Zr", "Os", "Os", "Os", "Zr", "Os", "Zr"], "cartesian_positions_angstrom": [[-2.586, -1.491, -15.066], [-4.756, 0.022, -15.02], [-2.368, 1.286, -14.833], [-0.105, 5.25, -13.008], [-1.764, 0.939, -12.919], [-1.6, 2.916, -12.89], [-3.271, -0.362, -12.579], [-4.752, 2.763, -10.8], [-1.587, 2.779, -10.738], [-3.204, -0.013, -10.519], [-3.176, 1.872, -10.064], [-1.548, 4.591, -10.049], [-0.054, 1.811, -10.019], [-3.185, 1.862, -8.11], [-1.57, 4.598, -8.103], [-0.018, 1.828, -8.087], [-3.184, 0.005, -7.493], [-1.597, 2.766, -7.441], [-4.776, 2.757, -7.438], [-3.186, 0.001, -5.531], [0.002, -0.0, -5.499], [-1.594, 2.762, -5.501], [0.006, 1.845, -4.87], [-1.597, -0.918, -4.868], [-3.187, 1.836, -4.867], [0.0, 1.841, -2.917], [-1.594, -0.92, -2.917], [-3.188, 1.841, -2.917], [-3.188, 0.0, -2.277], [0.0, 0.0, -2.277], [-1.594, 2.761, -2.277], [-3.188, 0.0, -0.32], [0.0, 0.0, -0.32], [-1.594, 2.761, -0.32], [0.0, 1.841, 0.32], [-1.594, -0.92, 0.32], [-3.188, 1.841, 0.32], [0.0, 1.841, 2.277], [-1.594, -0.92, 2.277], [-3.188, 1.841, 2.277], [-3.188, 0.0, 2.917], [0.0, 0.0, 2.917], [-1.594, 2.761, 2.917], [-3.175, -0.014, 4.896], [-0.022, -0.007, 4.895], [-1.593, 2.781, 4.894], [-0.003, 1.842, 5.578], [-1.596, -0.922, 5.827], [-3.191, 1.84, 5.171], [-4.768, -0.932, 7.948], [-4.776, 0.778, 9.103], [-3.307, -1.816, 9.079], [-3.189, 1.809, 9.162], [-1.593, 4.571, 8.466], [-6.265, -1.794, 9.092], [-4.826, -1.017, 10.637], [-3.199, -0.087, 11.946], [-6.224, -0.044, 12.064], [-4.659, -2.486, 12.118], [-4.627, 1.12, 12.844], [-1.589, 0.968, 13.294], [-2.959, 3.798, 13.193], [-5.442, -0.457, 15.284], [-3.187, 0.882, 15.318], [-5.546, 2.152, 15.341], [-3.139, 3.67, 16.618], [-6.306, -1.804, 17.36], [-4.726, 0.943, 17.832], [-2.368, 2.402, 19.329], [-4.606, -1.843, 19.332], [-2.384, -0.546, 19.334], [-4.694, 0.926, 20.842], [-6.289, -1.836, 21.356], [-3.099, 3.682, 21.884], [-5.473, -0.367, 23.386], [-3.239, 0.924, 23.381], [-5.448, 2.216, 23.38], [-3.098, 3.778, 24.926], [-6.302, -1.815, 25.341], [-4.741, 0.986, 26.084]]}, "structure_relaxed_in_r2scan": {"lattice_angstrom": [[0.0, 5.523, 0.0], [-4.783, -2.761, 0.0], [0.251, -1.812, 42.297]], "species": ["Os", "Os", "Os", "Zr", "N", "Os", "Zr", "N", "N", "N", "Ga", "Ga", "Ga", "N", "N", "N", "Ga", "Ga", "Ga", "N", "N", "N", "Ga", "Ga", "Ga", "N", "N", "N", "Ga", "Ga", "Ga", "N", "N", "N", "Ga", "Ga", "Ga", "N", "N", "N", "Ga", "Ga", "Ga", "N", "N", "N", "Ga", "Ga", "Ga", "Ga", "N", "N", "Ga", "Ga", "N", "Zr", "N", "N", "N", "Zr", "Os", "Zr", "Os", "Os", "Os", "Zr", "Os", "Zr", "Os", "Os", "Os", "Zr", "Os", "Zr", "Os", "Os", "Os", "Zr", "Os", "Zr"], "cartesian_positions_angstrom": [[-2.705, -1.49, -15.069], [-4.854, 0.159, -15.047], [-2.467, 1.28, -14.816], [-0.149, 5.257, -13.044], [-1.789, 0.955, -12.925], [-1.655, 2.947, -12.903], [-3.306, -0.368, -12.588], [-4.752, 2.755, -10.813], [-1.584, 2.77, -10.717], [-3.207, -0.016, -10.532], [-3.178, 1.869, -10.071], [-1.548, 4.585, -10.064], [-0.053, 1.804, -10.023], [-3.187, 1.856, -8.103], [-1.573, 4.6, -8.097], [-0.014, 1.825, -8.081], [-3.183, 0.002, -7.495], [-1.597, 2.765, -7.452], [-4.778, 2.754, -7.441], [-3.187, -0.0, -5.525], [0.002, -0.002, -5.494], [-1.594, 2.762, -5.501], [0.005, 1.843, -4.874], [-1.597, -0.919, -4.872], [-3.186, 1.836, -4.871], [0.0, 1.841, -2.917], [-1.594, -0.92, -2.917], [-3.188, 1.841, -2.917], [-3.188, 0.0, -2.277], [0.0, 0.0, -2.277], [-1.594, 2.761, -2.277], [-3.188, 0.0, -0.32], [0.0, 0.0, -0.32], [-1.594, 2.761, -0.32], [0.0, 1.841, 0.32], [-1.594, -0.92, 0.32], [-3.188, 1.841, 0.32], [0.0, 1.841, 2.277], [-1.594, -0.92, 2.277], [-3.188, 1.841, 2.277], [-3.188, 0.0, 2.917], [0.0, 0.0, 2.917], [-1.594, 2.761, 2.917], [-3.166, -0.015, 4.881], [-0.018, -0.007, 4.88], [-1.587, 2.783, 4.882], [0.003, 1.84, 5.573], [-1.588, -0.921, 5.807], [-3.186, 1.84, 5.178], [-4.741, -0.912, 7.933], [-4.752, 0.78, 9.054], [-3.288, -1.803, 9.037], [-3.166, 1.819, 9.096], [-1.574, 4.576, 8.443], [-6.238, -1.786, 9.053], [-4.832, -1.044, 10.59], [-3.134, -0.071, 11.961], [-6.19, -0.047, 12.02], [-4.64, -2.457, 12.101], [-4.61, 1.129, 12.764], [-1.578, 1.004, 13.255], [-2.944, 3.809, 13.189], [-5.506, -0.437, 15.233], [-3.142, 0.861, 15.253], [-5.477, 2.099, 15.296], [-3.253, 3.699, 16.54], [-6.403, -1.77, 17.284], [-4.859, 0.991, 17.79], [-2.416, 2.356, 19.269], [-4.687, -1.862, 19.246], [-2.461, -0.608, 19.254], [-4.658, 0.887, 20.763], [-6.302, -1.873, 21.276], [-3.089, 3.659, 21.828], [-5.509, -0.345, 23.307], [-3.285, 0.918, 23.285], [-5.522, 2.25, 23.306], [-3.192, 3.742, 24.835], [-6.415, -1.847, 25.258], [-4.739, 0.98, 26.005]]}}], "notes_on_the_results": {"notes": ["in cell 1 one or more of the contact's atoms have at least four N neighbours, as in their nitride, which the mixed layer's thickness can miss; the barrier is that of this reacted interface", "in cell 1 the two interfaces together hold much more N than the semiconductor's formula gives, as the search could add and remove atoms; a real contact with less N to draw on could have another barrier", "in its cell the two crystals have mixed, so the interface isn't abrupt: the barrier there is that of the mixed layer found, and not of the contact's own crystal and face, and the interface energy includes the heat of that reaction, as far as this thin cell and short search let it go", "the search could add or remove atoms at the chemical potentials given, as if from a reservoir, and the interface energy includes what that gained; had the two crystals been their only source, with pure elements left over, the same cells would give 2.09 J/m², or less if those elements reacted in turn"]}, "run_times": ["structure search with the learned potential PET-MAD, 2 runs (80 to 194 atoms): 456 to 1,122 s each on 16 vCPUs (AMD EPYC).", "r²SCAN relaxation in our DFT code (80 atoms): 287 s on 16 vCPUs (AMD EPYC).", "r²SCAN single point in our DFT code (80 atoms): 271 s on 16 vCPUs (AMD EPYC)."]}